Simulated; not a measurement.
{"material": "AlN with Ca on 8.33% of the cation sites and Si on 8.33% of the cation sites, stress-free", "series": ["AlN with 4 X on cation sites and 4 Si on cation sites, in a cell of 48 formula units, stress-free: the element X changes", "AlN with 4 Ca on cation sites and 4 X on cation sites, in a cell of 48 formula units, stress-free: the element X changes", "AlN with n Ca on cation sites and n Si on cation sites, in a cell of 48 formula units, stress-free: the number n changes", "Wurtzites with 4 Ca on cation sites and 4 Si on cation sites, in a cell of 48 formula units, stress-free: the host changes"], "method": "Plane-wave PAW DFT in our DFT code, with static nuclei, in a neutral periodic cell of 48 formula units, Al40Ca4Si4N48. Structures were searched with the learned potential PET-MAD, which also proposed the steps, and relaxed on r²SCAN+rVV10's forces at the k-point (¼, ¼, ¼). Values in r²SCAN, PBEsol and LDA are each relaxed again in that functional, on its own lattice, and HSE06's are single points on the r²SCAN+rVV10 structures. Energies, gaps and charges are taken on four k-points that include Γ, after a search for lower electronic states, which also tries spin in the main method, and in the others if the gap is narrow. A gap is between the last filled and the first empty level there, a defect's included. The smooth cutoff is centred at 570 eV, or 510 eV in HSE06. The cell's size and c/a are free, and it keeps its hexagonal shape. The cations are in one fixed quasi-random arrangement. Coordinations are Hoppe's effective ones, with their weighted bond lengths. The dopants' and vacancies' sites aren't searched again in the reversed state, so it can differ in energy. Uniform reversal is a climbing elastic band on which the columns of atoms along c are held in step. The atoms are otherwise free. A barrier is its top over the starting state. That top wasn't tested for a second unstable direction, so a lower way may lie beside it. The polarisation is half the charge that a reversal moves along c, by Berry phases. Those phases, and the images' and the reversed state's energies, are at (¼, ¼, ¼). The steepest slope is the field along c at which the band's own path would run downhill throughout. Nothing is relaxed in a field, so it only estimates the intrinsic coercive field. Real films switch by nuclei and moving walls, at lower fields. The free path holds no atoms, and its barrier depends on the cell's size. It was searched with PET-MAD, on which its way between the saddles rests. The other methods have only the saddle that is highest in the main one.", "known_errors": ["The checks against measurements give mean differences, for r²SCAN+rVV10 unless another method is named. Our marks were set beforehand. A value's is in brackets, and changes between compositions or stresses have to be within 50% of their size, with 80% going the right way.", "The polarisation, against the remanent one of AlScN, AlBN, AlYN, AlGdN, GaScN and ZnMgO films: 7% off on 15 values (mark 10%); the changes are 37% off; 6 of 6 go the right way. This met our marks.", "The steepest slope of a uniform reversal's energy against its polarisation, in stress-free cells, against alloy films' coercive fields: 4.0 times as large on 9 values (mark 50%). This missed our marks. In clamped AlScN it's 6 times. Films switch by nuclei and moving walls.", "That slope's relative changes, against those of coercive fields: the changes are 39% off; 12 of 14 go the right way. This met our marks.", "Barriers have no measured values. Other dopants weren't checked, nor the effects of vacancies.", "VASP's r²SCAN+rVV10 differs by 1% on 6 barriers (of 228 meV per formula unit on average).", "In undoped crystals, on 24 barriers (of 409 meV per formula unit on average), the differences from the RPA are 3% for r²SCAN+rVV10, 4% for r²SCAN, 8% for PBEsol, 4% for LDA and 2% for HSE06.", "The free path is searched twice, the second time harder, and the lower sound one is kept. ", "Our DFT code warns that the Berry phases' mesh is coarse, but 2×2×4 k-points changed 7 polarisations by 0.2% at most.", "Another quasi-random arrangement of the dopants changed 12 uniform barriers by 4% on average, and 19 meV per formula unit at most."], "starting_state": {"r²SCAN+rVV10": {"a_A": 3.141, "c_A": 5.034, "c_over_a": 1.603, "mean_u": 0.3816, "least_and_most_buckling_of_a_column_A": [0.37, 0.72], "volume_per_cation_site_A3": 21.5, "by_element": {"Al": {"coordination": 3.9, "bond_A": 1.892, "bader_charge_e": 2.5}, "Ca": {"coordination": 4.0, "bond_A": 2.22, "bader_charge_e": 1.42}, "Si": {"coordination": 3.9, "bond_A": 1.786, "bader_charge_e": 3.13}, "N": {"coordination": 3.7, "bond_A": 1.883, "bader_charge_e": -2.46}}}, "gap_eV": {"r²SCAN+rVV10": 3.6, "HSE06": 4.39}}, "uniform_reversal": {"by the layered hexagonal structure": {"motion": "Each buckled layer flattens, and buckles the other way.", "barrier_meV_per_formula_unit": {"r²SCAN+rVV10": 249.0, "r²SCAN": 258.5, "PBEsol": 206.5, "LDA": 204.1, "HSE06": 246.1}, "polarisation_uC_per_cm2": {"r²SCAN+rVV10": 132.8, "r²SCAN": 132.6, "PBEsol": 131.7, "LDA": 133.8}, "steepest_slope_as_a_field_there_and_back_MV_per_cm": {"r²SCAN+rVV10": [33.1, 33.4], "r²SCAN": [34.1, 34.2], "PBEsol": [28.4, 28.7], "LDA": [28.7, 29.0]}, "reversed_state's_energy_meV_per_formula_unit": {"r²SCAN+rVV10": 1.9, "r²SCAN": 1.9, "PBEsol": 1.9, "LDA": 1.9}, "r²SCAN+rVV10": {"anions'_mean_travel_against_the_cations_A": 1.195, "effective_charge_of_an_anion_over_that_travel_e": -2.98, "images": {"charge_switched_uC_per_cm2": [0.0, 7.2, 19.4, 38.6, 66.7, 103.9, 136.6, 163.5, 200.4, 227.8, 246.6, 258.5, 265.7], "energy_meV_per_formula_unit": [0.0, 17.4, 70.6, 148.9, 220.9, 246.9, 244.9, 249.1, 221.7, 149.1, 71.5, 19.3, 1.9], "largest_force_left_eV_per_A": 0.04}}, "top": {"r²SCAN+rVV10": {"a_A": 3.319, "c_A": 4.264, "c_over_a": 1.285, "mean_u": 0.5259, "least_and_most_buckling_of_a_column_A": [-0.13, -0.07], "volume_per_cation_site_A3": 20.34, "by_element": {"Al": {"coordination": 4.3, "bond_A": 1.937, "bader_charge_e": 2.52}, "Ca": {"coordination": 4.8, "bond_A": 2.202, "bader_charge_e": 1.38}, "Si": {"coordination": 4.5, "bond_A": 1.854, "bader_charge_e": 3.13}, "N": {"coordination": 4.2, "bond_A": 1.935, "bader_charge_e": -2.47}}}, "gap_eV": {"r²SCAN+rVV10": 3.36, "HSE06": 4.1}}}}, "lowest_free_path_found": {"search": "PET-MAD relaxed 10 paths, towards 1 reversed state. The one that was kept, by its r²SCAN+rVV10 top, began as the route by the layered hexagonal structure, taken by single columns. It has 20 high summits in PET-MAD, of which r²SCAN+rVV10 refined 1.", "barrier_meV_per_formula_unit": {"r²SCAN+rVV10": 79.9, "r²SCAN": 76.9, "PBEsol": 76.1, "LDA": 79.0, "HSE06": 76.4}, "r²SCAN+rVV10": {"barrier_eV_per_cell": 3.84, "barrier_over_the_lowest_uniform_one": 0.32, "columns_at_the_top": {"under a fifth of the way": 9, "on their way": 1, "over four fifths of the way": 14}}, "top": {"r²SCAN+rVV10": {"a_A": 3.151, "c_A": 5.082, "c_over_a": 1.613, "mean_u": 0.5199, "least_and_most_buckling_of_a_column_A": [-0.69, 0.74], "volume_per_cation_site_A3": 21.84, "by_element": {"Al": {"coordination": 3.9, "bond_A": 1.889, "bader_charge_e": 2.5}, "Ca": {"coordination": 4.0, "bond_A": 2.232, "bader_charge_e": 1.42}, "Si": {"coordination": 3.9, "bond_A": 1.791, "bader_charge_e": 3.12}, "N": {"coordination": 3.7, "bond_A": 1.881, "bader_charge_e": -2.46}}}, "gap_eV": {"r²SCAN+rVV10": 3.36, "HSE06": 4.19}}}, "changes": {"from": "AlN, stress-free", "the barrier to uniform reversal by the layered hexagonal structure, in meV per formula unit": {"r²SCAN+rVV10": 22.8, "r²SCAN": 23.7, "PBEsol": 12.0, "LDA": 10.0, "HSE06": 22.5, "methods_agree_on_the_sign": "yes"}, "the barrier on the lowest free path found, in meV per formula unit": {"r²SCAN+rVV10": -15.1, "r²SCAN": -14.5, "PBEsol": -16.4, "LDA": -17.0, "HSE06": -15.6, "methods_agree_on_the_sign": "yes"}, "the polarisation that reverses by the layered hexagonal structure, in μC/cm²": {"r²SCAN+rVV10": -2.2, "r²SCAN": -2.1, "PBEsol": -2.1, "LDA": -2.2, "methods_agree_on_the_sign": "yes"}}, "r²SCAN+rVV10_structure_at_the_top_by_the_layered_hexagonal_structure": {"cell_A": [[9.957, 0.0, 0.0], [0.0, 11.497, 0.0], [0.0, 0.0, 8.528]], "fractional_positions": {"Al": "0.0017 0.0000 0.9683; 0.1634 0.2490 0.9665; 0.9982 0.1697 0.2145; 0.1639 0.4157 0.2138; 0.9960 0.0007 0.4590; 0.1646 0.2531 0.4605; 0.9973 0.1672 0.7129; 0.1582 0.4100 0.7133; 0.0023 0.5004 0.9612; 0.1592 0.7524 0.9675; 0.9981 0.6614 0.2178; 0.1653 0.9184 0.2170; 0.9990 0.4995 0.4662; 0.1600 0.7472 0.4624; 0.9966 0.6657 0.7101; 0.1574 0.9182 0.7105; 0.3296 0.9940 0.9681; 0.4984 0.2515 0.9668; 0.3307 0.1687 0.2096; 0.4952 0.4194 0.2133; 0.4963 0.2530 0.4601; 0.3304 0.1648 0.7194; 0.3282 0.4976 0.9474; 0.5050 0.7453 0.9672; 0.4998 0.9171 0.2198; 0.5081 0.7421 0.4624; 0.5074 0.9154 0.7068; 0.8338 0.2548 0.9612; 0.6656 0.1742 0.2187; 0.6724 0.9982 0.4617; 0.8333 0.2527 0.4666; 0.6671 0.1657 0.7081; 0.8384 0.4184 0.7136; 0.6712 0.5022 0.9627; 0.8393 0.7474 0.9641; 0.8342 0.9172 0.2128; 0.6714 0.5010 0.4660; 0.8364 0.7519 0.4637; 0.6799 0.6705 0.7093; 0.8380 0.9166 0.7125", "Ca": "0.3333 0.0018 0.4674; 0.5071 0.4133 0.7144; 0.3324 0.6780 0.7187; 0.6650 0.0029 0.9658", "Si": "0.3324 0.6588 0.2124; 0.3282 0.5000 0.4745; 0.8373 0.4175 0.2132; 0.6727 0.6620 0.2181", "N": "0.9977 0.0044 0.2264; 0.1634 0.2522 0.2236; 0.9983 0.1692 0.4734; 0.1682 0.4217 0.4689; 0.9978 0.0056 0.7271; 0.1594 0.2487 0.7298; 0.9951 0.1685 0.9798; 0.1653 0.4173 0.9797; 0.9914 0.4934 0.2293; 0.1750 0.7408 0.2252; 0.9979 0.6621 0.4679; 0.1443 0.9051 0.4699; 0.0000 0.4992 0.7238; 0.1402 0.7601 0.7323; 0.9994 0.6611 0.9860; 0.1616 0.9153 0.9859; 0.3311 0.0032 0.2126; 0.4953 0.2541 0.2262; 0.3295 0.1906 0.4819; 0.4947 0.4286 0.4566; 0.3313 0.9931 0.7410; 0.5004 0.2275 0.7306; 0.3298 0.1689 0.9757; 0.4973 0.4255 0.9919; 0.3252 0.5048 0.2420; 0.5032 0.7252 0.2282; 0.3323 0.6593 0.4568; 0.5196 0.9000 0.4634; 0.3114 0.4915 0.7101; 0.5299 0.7559 0.7303; 0.3316 0.6604 0.9971; 0.4814 0.8999 0.9924; 0.6703 0.0043 0.2384; 0.8361 0.2651 0.2312; 0.6667 0.1735 0.4669; 0.8344 0.4180 0.4693; 0.6725 0.0015 0.7047; 0.8328 0.2546 0.7225; 0.6690 0.1930 0.9865; 0.8380 0.4198 0.9863; 0.6824 0.5015 0.2263; 0.8264 0.7439 0.2301; 0.6738 0.6627 0.4596; 0.8375 0.9142 0.4723; 0.6930 0.5136 0.7297; 0.8378 0.7503 0.7230; 0.6729 0.6651 0.9966; 0.8537 0.9041 0.9808"}}, "run_times": ["one route's r²SCAN+rVV10 relaxations and elastic bands in our DFT code, with starts and steps from PET-MAD (96 atoms): 763 s on 8 vCPUs (AMD EPYC).", "a search for paths with PET-MAD, and its r²SCAN+rVV10 saddles in our DFT code, 2 runs (96 atoms): 2,939 to 6,043 s each on 16 vCPUs (AMD EPYC).", "r²SCAN+rVV10 single points in our DFT code, with a search for lower electronic states and Bader charges (96 atoms): 241 s on 16 vCPUs (AMD EPYC).", "the phases, bands and saddle relaxed again in r²SCAN, in our DFT code, with steps from PET-MAD (96 atoms): 295 s on 8 vCPUs (AMD EPYC).", "r²SCAN single points in our DFT code, with a search for lower electronic states (96 atoms): 62 s on 16 vCPUs (AMD EPYC).", "the phases, bands and saddle relaxed again in PBEsol, in our DFT code, with steps from PET-MAD (96 atoms): 294 s on 8 vCPUs (AMD EPYC).", "PBEsol single points in our DFT code, with a search for lower electronic states (96 atoms): 43 s on 16 vCPUs (AMD EPYC).", "the phases, bands and saddle relaxed again in LDA, in our DFT code, with steps from PET-MAD (96 atoms): 274 s on 8 vCPUs (AMD EPYC).", "LDA single points in our DFT code, with a search for lower electronic states (96 atoms): 33 s on 16 vCPUs (AMD EPYC).", "HSE06 single points in our DFT code, with a search for lower electronic states (96 atoms): 39 s on one H200.", "r²SCAN+rVV10 single points in our DFT code, with a search for lower electronic states and Berry phases (96 atoms): 84 s on 16 vCPUs (AMD EPYC).", "r²SCAN single points in our DFT code, with a search for lower electronic states and Berry phases (96 atoms): 73 s on 16 vCPUs (AMD EPYC).", "PBEsol single points in our DFT code, with a search for lower electronic states and Berry phases (96 atoms): 66 s on 16 vCPUs (Intel Xeon).", "LDA single points in our DFT code, with a search for lower electronic states and Berry phases (96 atoms): 56 s on 16 vCPUs (AMD EPYC)."]}